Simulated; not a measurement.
{"formula": "FeOCl", "space_group": "Pmmn", "property": "relaxed structure and ground state", "method": {"name": "vdW-DF3-opt2", "program": "VASP 6.6.1", "in_general": "The crystal is relaxed with density functional theory in VASP, a plane-wave PAW code, using vdW-DF3-opt2, a nonlocal van der Waals functional, with spin. DFT starts from a learned potential's guess (PET-MAD or PET-OMat) where that lies near the starting structure, and from the starting structure too where the guess goes far. A few collinear magnetic orders are tried wherever a moment survives, and the relaxation keeps the starting symmetry unless such an order lowers it. All this is at 0 K, for perfectly ordered crystals, without zero-point energy, spin–orbit coupling or a Hubbard U. VASP gives the energies, forces and stresses, and our own optimiser moves the atoms and the cell, with the stress corrected for the finite cutoff.", "caveats": ["This functional's exchange is a GGA's, which makes a magnetic insulator's gap far too narrow, or closes it. In our test rev-vdW-DF2 gave NiCl₂ 1.0 eV, where HSE06 gave 4.2."]}, "notes": ["This functional's exchange is a GGA's, which makes a magnetic insulator's gap far too narrow, or closes it. In our test rev-vdW-DF2 gave NiCl₂ 1.0 eV, where HSE06 gave 4.2."], "structure": {"origin_choice": 2, "cell": {"a": 3.354, "b": 3.648, "c": 7.783}, "sites": [["Fe", "2a", 0.25, 0.25, 0.1219], ["O", "2b", 0.25, 0.75, 0.0524], ["Cl", "2b", 0.25, 0.75, 0.667]], "relaxed_in": "vdW-DF3-opt2", "starting_structure": "a measured one from the Crystallography Open Database", "before_relaxation": {"space_group": "Pmmn", "origin_choice": 2, "cell": {"a": 3.302, "b": 3.78, "c": 7.917}, "sites": [["Fe", "2a", 0.25, 0.25, 0.1157], ["O", "2b", 0.25, 0.75, 0.0483], ["Cl", "2b", 0.25, 0.75, 0.67]]}}, "values": {"volume_Å3_per_atom": 15.87, "density_g_per_cm3": 3.74, "formation_energy_eV_per_atom": -1.198, "band_gap_eV": 0.16, "least_direct_gap_eV": 0.33, "magnetic_order": "antiferromagnetic", "net_spin_moment_μB_per_formula_unit": 0.0, "largest_atomic_spin_moment_μB": 3.33}, "measured": ["Measured at an unlisted temperature: a = 3.302 Å, b = 3.780 Å and c = 7.917 Å (Lind, Acta Crystallographica B 26, 1058, 1970; COD 2106381). The relaxed volume is 3.6% smaller. In the measured cell, the relaxed fractional coordinates put every atom within 0.05 Å of its measured place."], "notes_on_the_results": {"notes": ["Relaxed FeOCl: space group Pmmn, 6 atoms in the primitive cell, 15.87 Å³ per atom, 3.74 g/cm³", "Neighbours: Fe has 4 O (2 at 1.90 and 2 at 2.16 Å, the nearest two 147° apart) and 2 Cl at 2.35 Å [FeO₄Cl₂ octahedron, uneven bonds, angles 80 to 102°]. O has 4 Fe (2 at 1.90 and 2 at 2.16 Å, the nearest two 147° apart). Cl has 2 Fe at 2.35 Å (91° apart). The shortest Fe–Fe distance is 3.12 Å.", "The strongest bonds, judged by their lengths, form layers, and the shortest contact between those is Cl–Cl at 3.59 Å.", "Formation energy: −1.198 eV per atom, from ferromagnetic bcc Fe (space group Im-3m), O₂ molecules and Cl₂ molecules.", "Magnetism: antiferromagnetic, with no net moment. Spins are opposed in half of the Fe–Fe pairs at 3.12 Å and in all at 3.35 Å. The spins form alternating (110) layers, 2.5 Å apart. The pairs that O bridges at over 140° are Fe–O–Fe at 3.65 Å (147°), all opposed. The moments within atomic spheres, whose radii are about 0.4 of each atom's shortest bond and so grow with it, are Fe ±3.33 μB.", "This is the lowest state found from nine collinear starts. On the structure relaxed from parallel spins, rougher runs with fewer k-points give the states these energies in meV per Fe, by the share of Fe–Fe pairs that are opposed: this order (half at 3.06 Å, all at 3.26 Å, all at 3.72 Å, half at 6.49 Å and none at 6.52 Å), −264; half at 3.06 Å, half at 3.26 Å, all at 3.72 Å, half at 6.49 Å and all at 6.52 Å, −253; half at 3.06 Å, none at 3.26 Å, all at 3.72 Å, half at 6.49 Å and none at 6.52 Å, −230; half at 3.06 Å, all at 3.26 Å, none at 3.72 Å, half at 6.49 Å and none at 6.52 Å, −99; parallel, 0. With each relaxed and with the full k-points, this state lies 313 meV per Fe below parallel spins. The list leaves out further states, from −79 up.", "This order strains the crystal by up to 0.9%, which is averaged out in the structure above.", "Band gap (vdW-DF3-opt2): 0.16 eV, indirect. The least direct gap is 0.33 eV. That is in the zone of the magnetic cell, which is twice as large as the crystal's primitive cell and folds its bands."]}, "run_times": {"this_calculation": ["VASP, vdW-DF3-opt2 single point, 11 runs (light settings): from 35 s (6 atoms, 144 k-points) to 3.1 min (12 atoms, 72 k-points, spin-polarised) on 16 vCPUs, summing to 18 min.", "VASP, vdW-DF3-opt2 single point (24 atoms, 36 k-points, spin-polarised, light settings): 4.1 min on 32 vCPUs (AMD EPYC).", "The learned potential PET-OMat, finite-difference Hessian to precondition DFT's relaxation, 8 runs: from 6 s to 10 s (both of those: 6 atoms) on 4 vCPUs (AMD EPYC), summing to 60 s.", "VASP, vdW-DF3-opt2 relaxation, 8 runs: from 2.5 min (6 atoms, 216 k-points, 5 steps) to 18 min (12 atoms, 75 k-points, spin-polarised, 6 steps) on 16 vCPUs, summing to 85 min.", "VASP, vdW-DF3-opt2 single point with band energies (12 atoms, 100 k-points, bands at 265 k-points, spin-polarised): 19 min on 16 vCPUs (Intel Xeon).", "Together these used 35 vCPU-hours."]}}